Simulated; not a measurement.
{"formula": "KNaAs2O6", "space_group": "C2/c", "property": "spin–orbit splittings at the band edges", "method": {"name": "r²SCAN with spin–orbit coupling", "program": "dft", "known_error": "In our tests on 11 semiconductors with no atom heavier than tellurium, r²SCAN's split-off energies were typically 5% under the measured ones (in Carrier and Wei, arXiv:cond-mat/0403409), while its gaps are usually too narrow, and its spin splittings have had only one test against measurement (Sakano et al., arXiv:1205.3005)."}, "notes": ["The bands, and so the gap, were made self-consistent with spin–orbit coupling, with no atom moved.", "The crystal has an inversion, which with time reversal keeps every level twofold, so no band's spins are split.", "Coordinates of k are in the reciprocal axes of the conventional cell.", "The remaining notes are on the crystal's structure and ground state.", "The gap in r²SCAN is typically 20 to 30% too narrow, by our tests."], "structure": {"cell": {"a": 10.882, "b": 11.253, "c": 4.894, "beta": 93.63}, "sites": [["K", "4e", 0, 0.107, 0.25], ["Na", "4e", 0, 0.7048, 0.25], ["As", "8f", 0.2183, 0.4116, 0.2562], ["O", "8f", 0.1252, 0.3049, 0.1557], ["O", "8f", 0.1314, 0.1028, 0.7385], ["O", "8f", 0.1733, 0.4528, 0.5868]], "relaxed_in": "r²SCAN", "starting_structure": "a calculated one from the Alexandria database"}, "values": {"r²SCAN_gap_without_the_coupling_eV": 3.77, "r²SCAN_gap_with_the_coupling_eV": 3.77, "valence_top_at": "zone-boundary point k = (0, 1, 0)", "conduction_bottom_at": "Γ", "valence_spin_splitting_meV": 0, "valence_spin_splitting_coefficient_α_eV_Å": 0, "conduction_spin_splitting_meV": 0, "conduction_spin_splitting_coefficient_α_eV_Å": 0}, "ground_state": {"method": "r²SCAN", "program": "dft", "energy_above_hull_meV_per_atom": 29, "magnetic_order": "none"}, "notes_on_the_results": {"notes": ["Without the coupling, neither edge is a threefold level that lies clear of the other bands, so no split-off energy is given."]}, "run_times": {"this_property": ["r²SCAN+SOC single point with band energies (20 atoms, 30 k-points, with a search for the band edges over many further k-points): 27 s on 16 vCPUs (Intel Xeon)."]}}